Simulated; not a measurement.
{"formula": "Ti5As3N", "space_group": "P6_3/mcm", "property": "plasma frequency and Fermi velocity", "method": {"name": "r²SCAN", "program": "The DFT code and BoltzTraP2 26.3.1", "known_error": "In our tests on 28 metals, its plasma frequencies missed the measured ones by 13% in the median and were mostly too high, most of all in the magnets Fe and FeSn, at 1.7 and 2.6 times the measured."}, "notes": ["BoltzTraP2 interpolated the bands from 1170 irreducible k-points. The sums over the Fermi surface are at 300 K, without spin–orbit coupling. The plasma frequency is Drude's, unscreened. All electrons are taken to have one mean free path λ, which isn't calculated. Correlations that make electrons heavier are left out."], "structure": {"cell": {"a": 7.392, "c": 5.349}, "sites": [["Ti", "4d", "1/3", "2/3", 0], ["Ti", "6g", 0.2252, 0, 0.25], ["As", "6g", 0.596, 0, 0.25], ["N", "2b", 0, 0, 0]], "relaxed_in": "r²SCAN", "starting_structure": "a calculated one from the Alexandria database"}, "values": {"plasma_frequency_eV": 2.27, "rms_fermi_velocity_1e5_m_per_s": 1.93, "resistivity_times_mean_free_path_1e-16_ohm_m2": 20.2, "lowest_plasma_frequency_eV": 1.87, "highest_plasma_frequency_eV": 2.91, "resistivity_times_mean_free_path_along_best_axis_1e-16_ohm_m2": 13.7, "resistivity_times_mean_free_path_along_worst_axis_1e-16_ohm_m2": 26.4}, "ground_state": {"method": "r²SCAN", "program": "dft", "energy_above_hull_meV_per_atom": 41, "magnetic_order": "none"}, "notes_on_the_results": {"notes": ["The plasma frequency is 1.87 eV in the ab plane and 2.91 along c, with a root mean square of 2.27. On their own k-mesh, these sums have 0.75 states per eV and atom at the Fermi level.", "The resistivity times λ is 26.4 × 10⁻¹⁶ Ω m² in the ab plane and 13.7 along c, with a harmonic mean of 20.2."]}, "run_times": {"this_property": ["r²SCAN single point with band energies, 9 runs (18 atoms, 216 k-points): from 13 s (bands at 40 k-points) to 76 s (bands at 1,170 k-points) on 16 vCPUs, summing to 5.7 min.", "BoltzTraP2, band interpolation and Boltzmann transport, 5 runs (18 atoms, 8 bands): from 3 s (40 irreducible k-points) to 14 s (1,170 irreducible k-points) on 4 vCPUs (AMD EPYC), summing to 29 s.", "Together these used 93 vCPU-minutes."]}}